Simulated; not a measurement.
{"formula": "Cs2KRh(CN)6", "space_group": "P2_1/c", "property": "electric field gradients and quadrupole couplings", "method": {"name": "r²SCAN", "program": "dft", "known_error": "In our tests on 74 crystals, 83 quadrupole couplings of various elements lay typically 10% from the measured ones, and within 25% four times in five, though small ones can be far off."}, "notes": ["The gradients are for atoms at rest. Vzz is the tensor's principal value of largest size. A coupling is the size of eQVzz/h, for the isotope's tabulated quadrupole moment Q (Stone, IAEA, INDC(NDS)-0833, 2021). A site's number counts its element's sites in the structure's order.", "The remaining notes are on the crystal's structure and ground state.", "The gap in r²SCAN is typically 20 to 30% too narrow, by our tests."], "caution": "Some of these results are doubtful; see the notes after them.", "structure": {"cell": {"a": 7.743, "b": 8.266, "c": 13.511, "beta": 124.11}, "sites": [["Cs", "4e", 0.2218, 0.0742, 0.7473], ["K", "2a", 0, 0, 0], ["Rh", "2d", 0.5, 0, 0.5], ["C", "4e", 0.2539, 0.1312, 0.4653], ["C", "4e", 0.3272, 0.7021, 0.955], ["C", "4e", 0.41, 0.0261, 0.3299], ["N", "4e", 0.1084, 0.2056, 0.4426], ["N", "4e", 0.2241, 0.6824, 0.4276], ["N", "4e", 0.3589, 0.0448, 0.2317]], "relaxed_in": "r²SCAN", "starting_structure": "a calculated one from the Open Quantum Materials Database"}, "values": {"sites": {"Cs": {"Vzz_1e21_V_per_m2": -3.28, "asymmetry": 0.77, "isotope": "133Cs", "quadrupole_coupling_size_MHz": 0.272, "highest_NQR_line_MHz": 0.055}, "K": {"Vzz_1e21_V_per_m2": -0.47, "asymmetry": 0.97, "isotope": "39K", "quadrupole_coupling_size_MHz": 0.679, "highest_NQR_line_MHz": 0.389}, "Rh": {"Vzz_1e21_V_per_m2": -0.54, "asymmetry": 0.46}, "C1": {"Vzz_1e21_V_per_m2": -5.49, "asymmetry": 0.0}, "C2": {"Vzz_1e21_V_per_m2": -5.52, "asymmetry": 0.01}, "C3": {"Vzz_1e21_V_per_m2": -5.52, "asymmetry": 0.02}, "N1": {"Vzz_1e21_V_per_m2": -7.71, "asymmetry": 0.04, "Vzz_axis": "towards a neighbouring C", "isotope": "14N", "quadrupole_coupling_size_MHz": 3.81, "highest_NQR_line_MHz": 2.89}, "N2": {"Vzz_1e21_V_per_m2": -7.46, "asymmetry": 0.06, "Vzz_axis": "towards a neighbouring C", "isotope": "14N", "quadrupole_coupling_size_MHz": 3.69, "highest_NQR_line_MHz": 2.82}, "N3": {"Vzz_1e21_V_per_m2": -7.59, "asymmetry": 0.02, "Vzz_axis": "towards a neighbouring C", "isotope": "14N", "quadrupole_coupling_size_MHz": 3.75, "highest_NQR_line_MHz": 2.84}}}, "ground_state": {"method": "r²SCAN", "program": "dft", "energy_above_hull_meV_per_atom": 1, "magnetic_order": "none"}, "notes_on_the_results": {"notes": ["By Löwdin's projections, N1's p orbital along the axis of Vzz holds 1.48 electrons, and the two across it 1.17 each on average; N2's p orbital along the axis of Vzz holds 1.47 electrons, and the two across it 1.17 each on average; N3's p orbital along the axis of Vzz holds 1.48 electrons, and the two across it 1.17 each on average. These counts move charge from anions to cations, so they compare only between sites with like neighbours, and to about 0.03 electron. In our tests such counts followed large changes of a gradient, but not always those of about 10%.", "Where the asymmetry is near 1, Vzz's sign and axis say little."]}, "run_times": {"this_property": ["r²SCAN single point with electric field gradients (32 atoms, 60 k-points): 15 s on 16 vCPUs (AMD EPYC).", "r²SCAN single point (32 atoms, 60 k-points): 24 s on 16 vCPUs (AMD EPYC).", "Together these used 10 vCPU-minutes."]}}